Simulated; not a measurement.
{"formula": "Zr2Co5ZnB2", "space_group": "P4/mbm", "property": "relaxed structure and formation energy", "method": {"name": "r²SCAN", "program": "dft", "known_error": "On magnetic metals in our tests, it missed measured formation enthalpies by 0.08 eV per atom and volumes by 2% on average. Its competing phases and elements may have used any of our builds. Put on one zero, their energies agreed within 0.13 meV per atom in nine of ten, but about one magnetic run in fifty ended in another state."}, "notes": ["A learned potential took the relaxation's first steps, and DFT finished it. No distortion of lower symmetry was looked for, except any that an order of spins or orbitals brings, so the crystal may be unstable against one.", "The hull is built from a list of measured and predicted phases of these elements, in the same method. Most of those were relaxed by a learned potential and then loosely by DFT, which in a few left the potential's cell as it was.", "In our tests the cohesive energies of 22 transition metals missed by 0.4 eV per atom on average, and a compound carries its elements' errors in proportion.", "The states at the Fermi level are averaged over about 0.1 eV.", "A label such as Co1 counts that element's sites, in the structure's order.", "Our list of phases has no other structure of this formula, so none was compared.", "r²SCAN puts the magnetic metals Cr, Fe and Co too low in energy beside many of their compounds, so one that has been made can seem unstable, most of all where that element is among its competing phases. In our tests, the formation energies of CoSb, Co₂P, Zr₂Co, HfCo₂, FeGe, FeSi and Cr₃Si lay about 0.1 to 0.2 eV per atom above measured ones, but those of Pt's alloys with Cr or Fe (CrPt₃, FePt, FePt₃ and Fe₃Pt) lay about as far below.", "r²SCAN can give a metal moments that are too large, or that the real one lacks, and can choose the wrong order."], "values": {"formation_energy_eV_per_atom": -0.398, "energy_above_hull_meV_per_atom": 31, "cohesive_energy_eV_per_atom": 5.29, "band_gap_eV": 0.0, "states_at_fermi_level_per_eV_per_atom": 0.24, "unenhanced_sommerfeld_coefficient_mJ_per_K2_per_mol_of_atoms": 0.57, "density_g_per_cm3": 8.15, "volume_Å3_per_atom": 11.49, "magnetic_order": "antiferromagnetic", "kind_of_order_is_decided_in_this_method": true, "net_moment_μB_per_formula_unit": 0.0, "dimensions_of_bonding": 3, "is_polar": false, "nearest_neighbours_Å": {"Co–B": 2.09, "Zr–B": 2.52, "Co–Zn": 2.55}, "neighbours": {"Zr": "3 B (1 at 2.52 and 2 at 2.62 Å), 10 Co (2 at 2.66, 4 at 2.72 and 4 at 2.76 Å), 2 Zr at 3.04 Å and 2 Zn at 3.20 Å", "Co1": "4 B at 2.10 Å, 4 Co at 2.47 Å and 4 Zr at 2.66 Å", "Co2": "2 B at 2.09 Å (93° apart), 2 Co at 2.47 and 2.55 Å, 2 Zn at 2.55 Å and 4 Zr (2 at 2.72 and 2 at 2.76 Å)", "Zn": "8 Co at 2.55 Å, 2 Zn at 3.04 Å and 4 Zr at 3.20 Å", "B": "6 Co (4 at 2.09 and 2 at 2.10 Å) and 3 Zr (1 at 2.52 and 2 at 2.62 Å) [BCo₆Zr₃ tricapped trigonal prism]"}, "lowest_mixture_of_other_formulas": [{"formula": "Zr6Co23", "space_group": "Fm-3m", "share_of_atoms": 0.368, "formation_energy_eV_per_atom": -0.195, "structure_is_from": "the Materials Project"}, {"formula": "ZrB2", "space_group": "P6/mmm", "share_of_atoms": 0.293, "formation_energy_eV_per_atom": -1.063, "structure_is_from": "the Materials Project"}, {"formula": "Co", "share_of_atoms": 0.208}, {"formula": "Zr6Zn23B", "space_group": "Fm-3m", "share_of_atoms": 0.13, "formation_energy_eV_per_atom": -0.351, "structure_is_by_analogy": true}], "energy_above_that_mixture_meV_per_atom": 31}, "structure": {"cell": {"a": 8.703, "c": 3.035}, "sites": [["Zr", "4g", 0.1773, 0.6773, 0], ["Co", "2c", 0, 0.5, 0.5], ["Co", "8j", 0.0683, 0.2248, 0.5], ["Zn", "2a", 0, 0, 0], ["B", "4g", 0.3818, 0.8818, 0]], "relaxed_in": "r²SCAN", "before_relaxation": {"source": "a calculated one from the Alexandria database", "space_group": "P4/mbm", "cell": {"a": 8.723, "c": 3.07}, "sites": [["Zr", "4g", 0.1775, 0.6775, 0], ["Co", "2c", 0, 0.5, 0.5], ["Co", "8j", 0.0687, 0.2246, 0.5], ["Zn", "2a", 0, 0, 0], ["B", "4g", 0.3811, 0.8811, 0]]}}, "notes_on_the_results": {"notes": ["The formation energy is relative to ω-Zr (lower in r²SCAN than its usual form), ferromagnetic fcc Co (lower in r²SCAN than its usual form), hcp Zn and α-rhombohedral B.", "Its electrons could fill whole bands, but these overlap the next by at least 1.11 eV."]}, "run_times": {"relaxation_and_ground_state": ["The learned potential PET-OMat, first guess at the structure, which DFT may not use (20 atoms): 8 s on 4 vCPUs (Intel Xeon).", "r²SCAN single point, 5 runs (20 atoms): from 12 s (224 k-points, light settings) to 60 s (40 k-points, spin-polarised) on 4 vCPUs, summing to 2.5 min.", "r²SCAN single point, 77 runs (spin-polarised): from 17 s to 3.7 min (both of those: 20 atoms, 224 k-points, light settings) on 16 vCPUs, summing to 92 min.", "r²SCAN relaxation, 5 runs (20 atoms, 162 k-points): from 9 s (5 steps) to 5.9 min (spin-polarised, 6 steps) on 16 vCPUs, summing to 7.6 min.", "r²SCAN single point (20 atoms, 224 k-points, spin-polarised, light settings): 9.3 min on 32 vCPUs (Intel Xeon).", "r²SCAN single point with band energies (20 atoms, 352 k-points, bands at 195 k-points, spin-polarised): 47 s on 16 vCPUs (AMD EPYC).", "Together these used 32 vCPU-hours."]}}